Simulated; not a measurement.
{"formula": "La2Y3Co2", "space_group": "C2/m", "property": "a calculation that gave no result", "of": {"calculation": "magnetocrystalline anisotropy", "settings": {"functional": "r2SCAN", "self-consistent": false}}, "method": {"name": "magnetocrystalline anisotropy, for the crystal as relaxed in r²SCAN", "program": "dft"}, "notes": ["The remaining notes are on the crystal's structure and ground state.", "r²SCAN puts the magnetic metals Cr, Fe and Co too low in energy beside many of their compounds, so one that has been made can seem unstable, most of all where that element is among its competing phases."], "caution": "The crystal's structure or ground state is in some doubt; see the notes after the results.", "structure": {"cell": {"a": 12.775, "b": 4.001, "c": 9.302, "beta": 121.52}, "sites": [["La", "4i", 0.4074, 0, 0.6058], ["Y", "2a", 0, 0, 0], ["Y", "4i", 0.206, 0, 0.8161], ["Co", "4i", 0.4216, 0, 0.1281]], "relaxed_in": "r²SCAN", "starting_structure": "a calculated one from the Alexandria database"}, "ground_state": {"method": "r²SCAN", "program": "dft", "energy_above_hull_meV_per_atom": 75, "magnetic_order": "ferromagnetic", "kind_of_order_is_decided_in_this_method": false}, "notes_on_the_results": {"notes": ["The anisotropy is not settled, since the spins' response to spin–orbit coupling could not be solved.", "The remaining notes are on the crystal's structure and ground state.", "The magnetic order is undecided, since the lowest states are too close to rank with confidence. DFT often gives a metal weak moments that the real one lacks, so this one's may not be real."]}, "run_times": {"this_calculation": ["r²SCAN single point with force-theorem magnetic anisotropy, stopped by an error (7 atoms, 225 k-points, spin-polarised): 50 s on 16 vCPUs (AMD EPYC)."]}}